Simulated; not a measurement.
{"step": "SiH3I* → SiH3* + I*", "face": "C54-TiSi₂(131)", "about": "Part of a network of reactions for the thermal atomic layer deposition of TiSi2 on itself. The slab was cut from the crystal at rev-vdW-DF2's lattice (a = 4.805, b = 8.267, c = 8.541 Å), and is 7.5 Å thick, with its lowest 50% of atoms held and Si and Ti outermost. In rev-vdW-DF2 its surface energy is 10% above that of the lowest face that was tried, (111), at chemical potentials midway between those of the film's equilibria with its two neighbouring solids. In rev-vdW-DF2's tests of this slab with Cl, CO and an adatom, a finer k-mesh than the energies' moved an energy of adsorption by up to 0.01 eV (0.8%), a wider cell (where the site was the same) by 0.008 eV (0.5%), and more held layers by 0.01 eV (0.7%), where the percentages are of those energies' mean size. By rev-vdW-DF2's static energies this ending would take up more Si even at the film's Si-poor limit, so a lone fragment here binds to a face that would probably be partly covered. The film is taken to be this form of the crystal, though it may grow in another, or be amorphous.", "method": "Plane-wave PAW DFT in our DFT code. rev-vdW-DF2 made the structures and vibrations, from starts that learned potentials proposed, and r²SCAN+rVV10, optB88-vdW and RPBE are single points on those structures. optB88-vdW is close kin to rev-vdW-DF2, so their agreement shows little, and RPBE has no dispersion, so it binds large fragments too weakly. A star marks what is adsorbed. Each fragment is alone in its cell on a clean face, where a film that grows is crowded and rough. Energies are electronic, with no zero-point energy unless they say so. The slab is Ti24Si48, with its lowest 36 atoms held, in a cell of 1.11 nm² by 25 Å, with a dipole correction. Its k-mesh is 2×2 shifted for structures and 3×3 shifted for energies, which are extrapolated from a Gaussian smearing of 0.2 eV. Each energy had a search for lower electronic states. rev-vdW-DF2's also tested for a magnet, and the other methods have spin only where it found one. Wavenumbers are with the slab held still, so by the reduced mass the stretch of a bond to one of its atoms is too low, by up to about half where that atom is much the lighter. Reactants and products are each at their lowest found, and apart, from runs that aren't among those timed here. For a metal complex that any cycle doses, a whole silane, H2, O2, O3 and N2O, that is only among the forms in which it lands from the gas. Free molecules and solids were relaxed in rev-vdW-DF2 too, in cells and meshes of their own, and each method has one cutoff for them and the slab. Atoms count as bonded within 1.22 times the sum of their covalent radii plus 0.1 Å, and hollows of different stacking aren't told apart.", "search": "The learned potential PET-MAD began 18 scans and 40 guesses with the bonds half made, and refined the lowest, which it also tried at 24 other places. Another learned potential climbed from 32 copies of the lowest tops. DFT tried 2 of the lowest paths, and a lower one may exist. Moves between sites and conformers are taken to be faster than the step. One calculator jumped between all these structures, which is the likely cause of any warning on its trajectory's energy.", "known_errors": ["Against 15 barriers of small molecules on Ru, Rh, Ir and NiAl, derived from measurements (three are those of functionals that match molecular beams, one of them RPBE), the mean absolute error was 0.41 eV (46% of the mean size) in rev-vdW-DF2, 0.50 (55%) in r²SCAN+rVV10, 0.35 (39%) in optB88-vdW and 0.16 (18%) in RPBE. On average rev-vdW-DF2 put the 7 from the gas 0.56 eV (77%) too low, the 5 splittings on the surface 0.29 eV (31%) too low and the 3 recombinations 0.28 eV (22%) too high. In rev-vdW-DF2, 29 differences between them of over 0.2 eV (0.87 on average) were 58% off, and 86% had the right sign. So rev-vdW-DF2 missed our pass mark (0.2 eV and 25%, with differences under 50% off and 85% right in sign). RPBE met it. Trends between faces are barely tested. No measured case had a halogen, a precursor or a large ligand, or was on Mo or a silicide.", "A random 162 steps were searched again on PET-MAD alone, about three times as hard and from another seed. In rev-vdW-DF2 its top was over 0.1 eV lower (about 14% of a typical barrier) in 24, and that much higher in 11. Only 10 of the lower ones were converged saddles that lead to the products, and those were at most 0.5 eV lower.", "As a test of the program alone, VASP made r²SCAN+rVV10 single points on the same structures for 1099 steps of smaller fragments without spin. Its barriers differed from our DFT code's by a mean 0.004 eV (0.6% of their mean size), and by at most 0.03."], "outcome": "On the lowest proposed path DFT found no saddle, and its start relaxed straight to the products. The top is no stationary point: DFT relaxed it with its reacting coordinates held where PET-MAD's path was highest, and with springs on any other bond within the adsorbate that was about to part.", "top_above_the_reactants_eV": {"r²SCAN+rVV10": -0.07, "RPBE": 0.08}, "top_above_the_free_molecule_eV": {"r²SCAN+rVV10": -1.84, "optB88-vdW": -1.73, "RPBE": -0.72, "signs": "agree"}, "reaction_energy_eV": {"rev-vdW-DF2": -1.1, "r²SCAN+rVV10": -1.26, "optB88-vdW": -1.1, "RPBE": -1.17, "range": "0.16 eV, 14% of their mean size (0.16 eV without RPBE)", "signs": "agree"}, "rates": {"about": "By transition-state theory, at kT/h over the highest in free energy of the top and the two sides, with no tunnelling, diffusion or count of equivalent paths. Where two fragments meet, a constant is per site, and is to be multiplied by both coverages. The adsorbate's atoms vibrate harmonically on a rigid slab, with imaginary modes and those under 50 cm⁻¹ raised to that, which understates the entropy of what is loosely bound.", "°C": [200, 300, 400], "forward": {"rev-vdW-DF2_zero_point_change_to_the_top_eV": -0.04, "rev-vdW-DF2_prefactor_over_the_top_at_300_°C_per_s": "3.6e+12", "log10_rate_constant_per_s": {"rev-vdW-DF2": [13.0, 13.1, 13.1], "r²SCAN+rVV10": [13.0, 13.1, 13.1], "optB88-vdW": [13.0, 13.1, 13.1], "RPBE": [12.1, 12.2, 12.3], "range": [0.9, 0.9, 0.8], "range_without_RPBE": [0.0, 0.0, 0.0]}}, "backward": {"rev-vdW-DF2_zero_point_change_to_the_top_eV": -0.01, "rev-vdW-DF2_prefactor_over_the_top_at_300_°C_per_s": "9.9e+12", "log10_rate_constant_per_s": {"rev-vdW-DF2": [1.4, 3.6, 5.1], "r²SCAN+rVV10": [-0.3, 2.2, 4.0], "optB88-vdW": [1.4, 3.6, 5.1], "RPBE": [-0.2, 2.2, 3.8], "range": [1.7, 1.4, 1.3], "range_without_RPBE": [1.7, 1.4, 1.1]}}, "from_the_gas": {"about": "Of an ideal gas that is trapped at every collision, and then either leaves or takes this step, on 15 sites a nm².", "collisions_per_site_and_s_at_10_Pa": [6400.0, 5800.0, 5400.0], "log10_chance_per_collision": {"rev-vdW-DF2": [0.0, 0.0, 0.0], "r²SCAN+rVV10": [0.0, 0.0, 0.0], "optB88-vdW": [0.0, 0.0, 0.0], "RPBE": [0.0, 0.0, 0.0], "range": [0.0, 0.0, 0.0], "range_without_RPBE": [0.0, 0.0, 0.0]}}}, "in_rev-vdW-DF2": {"apart": {"SiH3I*": "Si to 2 Ti; H to 1 Ti; I to 1 Ti", "I*": "I to 1 Ti", "SiH3*": "Si to 3 Si and 2 Ti; H to 1 Ti (×2)"}, "along_the_path": {"top": {"eV_against_the_top_on_the_structures_mesh": 0.0, "parting_Si1–I5_Å": 3.49, "bonded": "Si to 1 Si and 1 Ti; H to 1 Ti; I to 2 Ti"}, "after": {"eV_against_the_top_on_the_structures_mesh": -0.67, "parting_Si1–I5_Å": 4.26, "bonded": "Si to 1 Si and 2 Ti; H to 1 Ti (×2); I to 2 Ti"}}, "at_the_top": {"bonds_to_the_slab_Å": {"Si1–Si(s)": [2.3], "Si1–Ti(s)": [2.59], "H4–Ti(s)": [2.02], "I5–Ti(s)": [2.79, 3.07]}, "own_bonds_Å": {"Si1–H2": 1.49, "Si1–H3": 1.58, "Si1–H4": 1.57}, "bader_charge_e": -0.9, "bader_charges_e": {"Si1": 1.5, "H2": -0.6, "H3": -0.65, "H4": -0.63, "I5": -0.52}, "work_function_eV": {"clean": 4.38, "with_it": 4.37}, "d_band_centre_of_the_bonded_atoms_when_clean_eV": 1.04, "largest_move_of_a_slab_atom_Å": 0.16, "wavenumbers_cm-1": "70i 44 56 104 174 269 352 362 479 790 845 1098 1665 1709 2149", "structure_Å": "Si1 0.00 0.00 1.89; H2 0.14 -0.28 3.35; H3 -1.36 -0.65 1.41; H4 -0.61 1.44 1.76; I5 2.44 2.47 2.23; Ti(s) -1.43 0.99 -0.03; Si(s) 1.21 -0.10 -0.06; Ti(s) 3.23 1.33 -0.51; Ti(s) 2.28 4.17 0.02"}}, "notes": ["In r²SCAN+rVV10, optB88-vdW the top lies below the reactants or the products, so the barrier is only the rise to the higher of those."], "doubts": ["Some of these results are doubtful; see the notes after them."], "notes_on_the_results": {"doubts": ["On PET-MAD the molecule broke as it landed in 29 of 40 tries, so it probably also has a faster way to split than this one."]}, "run_times": ["a search for a fragment's poses with the learned potential PET-MAD (77 atoms): 254 s on 16 vCPUs (AMD EPYC).", "a search for a step's saddles with the learned potential PET-MAD (77 atoms): 1,583 s on 16 vCPUs (Intel Xeon).", "rev-vdW-DF2 search for a saddle and its ends in our DFT code, with the learned potential PET-MAD choosing the steps, 2 runs (77 atoms): 555 to 615 s each on 16 vCPUs (AMD EPYC, Intel Xeon).", "rev-vdW-DF2 relaxation of a slab in our DFT code (72 atoms): 31 s on 16 vCPUs (AMD EPYC).", "rev-vdW-DF2 single point on a slab in our DFT code, with a search for lower electronic states, 3 runs (72 to 77 atoms): 14 to 344 s each on 16 vCPUs (AMD EPYC).", "r²SCAN+rVV10 single point on a slab in our DFT code, with a search for lower electronic states, 2 runs (72 to 77 atoms): 96 to 104 s each on 16 vCPUs (AMD EPYC).", "optB88-vdW single point on a slab in our DFT code, with a search for lower electronic states, 2 runs (72 to 77 atoms): 31 to 38 s each on 16 vCPUs (AMD EPYC).", "RPBE single point on a slab in our DFT code, with a search for lower electronic states, 2 runs (72 to 77 atoms): 40 to 54 s each on 16 vCPUs (Intel Xeon).", "searches for saddles and their ends with a learned potential, and not DFT (77 atoms): 16 s on one shared H100.", "rev-vdW-DF2 force constants of an adsorbate by finite differences in our DFT code (77 atoms): 275 s on 16 vCPUs (AMD EPYC)."]}